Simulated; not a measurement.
{"formula": "NaBaCrCl6", "space_group": "P312", "property": "relaxed structure and formation energy", "method": {"name": "r²SCAN+U+rVV10 (U = 1 eV on Cr)", "program": "dft", "known_error": "On oxides and halides with a U in our tests, it missed measured formation enthalpies by 0.03 eV per atom and volumes by 2% on average. Its competing phases and elements may have used any of our builds. Put on one zero, their energies agreed within 0.13 meV per atom in nine of ten, but about one magnetic run in fifty ended in another state."}, "notes": ["A learned potential took the relaxation's first steps, and DFT finished it. No distortion of lower symmetry was looked for, except any that an order of spins or orbitals brings, so the crystal may be unstable against one.", "The hull is built from a list of measured and predicted phases of these elements, in the same method. Most of those were relaxed by a learned potential and then loosely by DFT, which in a few left the potential's cell as it was.", "The energies of the metals with a U, and of O₂, F₂ and Cl₂, each have a shift that is fitted to measured formation enthalpies.", "The formation energy is relative to bcc Na, bcc Ba, Cr's fitted energy and Cl₂'s fitted energy.", "Our list of phases has no other structure of this formula, so none was compared.", "Its gap is called direct or indirect in the zone of the magnetic cell, which is twice as large as the crystal's primitive cell and folds its bands.", "In our tests on five chlorides and bromides, the gap in r²SCAN with a U was up to 1.5 eV too narrow.", "r²SCAN+U+rVV10 can choose the wrong magnetic order, or give one to a crystal that really has none."], "caution": "Some of these results are doubtful; see the notes after them.", "structure": {"cell": {"a": 6.708, "c": 6.35}, "sites": [["Na", "1a", 0, 0, 0], ["Ba", "1d", "1/3", "2/3", 0.5], ["Cr", "1e", "2/3", "1/3", 0], ["Cl", "6l", 0.3732, 0.0544, 0.7827]], "relaxed_in": "r²SCAN+U+rVV10 (U = 1 eV on Cr)", "before_relaxation": {"source": "a calculated one from the Alexandria database", "space_group": "P312", "cell": {"a": 6.826, "c": 6.445}, "sites": [["Na", "1a", 0, 0, 0], ["Ba", "1d", "1/3", "2/3", 0.5], ["Cr", "1e", "2/3", "1/3", 0], ["Cl", "6l", 0.3782, 0.0554, 0.786]]}}, "values": {"formation_energy_eV_per_atom": -2.018, "energy_above_hull_meV_per_atom": 67, "band_gap_eV": 2.98, "gap_is_direct": false, "least_direct_gap_eV": 3.02, "density_g_per_cm3": 2.85, "volume_Å3_per_atom": 27.49, "magnetic_order": "antiferromagnetic", "kind_of_order_is_decided_in_this_method": false, "net_moment_μB_per_formula_unit": 0.0, "dimensions_of_bonding": 3, "is_polar": false, "nearest_neighbours_Å": {"Cr–Cl": 2.37, "Na–Cl": 2.72, "Ba–Cl": 3.06}, "neighbours": {"Na": "6 Cl at 2.72 Å [NaCl₆ octahedron, angles 74 to 97°]", "Ba": "6 Cl at 3.06 Å [BaCl₆ octahedron, angles 85 to 97°]", "Cr": "6 Cl at 2.37 Å [CrCl₆ octahedron]", "Cl": "1 Cr at 2.37 Å, 1 Na at 2.72 Å and 1 Ba at 3.06 Å"}, "shortest_distances_of_other_pairs_Å": {"Na–Cr": 3.87}, "lowest_mixture_of_other_formulas": [{"formula": "CrCl3", "space_group": "R-3", "share_of_atoms": 0.444, "formation_energy_eV_per_atom": -1.428, "structure_is_from": "the Materials Project"}, {"formula": "BaCl2", "space_group": "Pnma", "share_of_atoms": 0.333, "formation_energy_eV_per_atom": -2.955, "structure_is_from": "the Materials Project"}, {"formula": "NaCl", "space_group": "Fm-3m", "share_of_atoms": 0.222, "formation_energy_eV_per_atom": -2.091, "structure_is_from": "the Materials Project"}], "energy_above_that_mixture_meV_per_atom": 67}, "notes_on_the_results": {"notes": ["The lowest orders that were compared lie within 1 meV per magnetic atom of each other, so in this method the crystal would order only below about 10 K, if at all, unless other pairs of spins couple more strongly.", "Through its 6 Cl, Na shares edges with 3 Cr, and corners with 6 Ba. Through its 6 Cl, Ba shares corners with 6 Na and 6 Cr. Through its 6 Cl, Cr shares edges with 3 Na, and corners with 6 Ba.", "The magnetic order is undecided, since the lowest states are too close to rank with confidence.", "The gap depends on the order: in r²SCAN+U+rVV10 and on the same k-points, another state, with a net moment of 3.0 μB per formula unit, has a gap that is 0.13 eV narrower.", "Occupations of the d shells' natural orbitals, out of 1 for each spin, with U = 1 eV on Cr: Cr, majority 0.98 × 3, 0.36 × 2 and minority 0.25 × 2, 0.08 × 3."]}, "run_times": {"relaxation_and_ground_state": ["The learned potential PET-OMat, first guess at the structure, which DFT may not use (9 atoms): 11 s on 4 vCPUs (AMD EPYC).", "r²SCAN+U+rVV10 single point, 5 runs: from 8 s (9 atoms, 4×4×4 k-mesh, light settings) to 52 s (9 atoms, 192 k-points, spin-polarised) on 4 vCPUs (Intel Xeon), summing to 2.1 min.", "r²SCAN+U+rVV10 single point, 3 runs (18 atoms, spin-polarised): from 11 s (32 k-points, light settings) to 45 s (96 k-points) on 16 vCPUs (Intel Xeon), summing to 70 s.", "r²SCAN+U+rVV10 relaxation (9 atoms, 4×4×4 k-mesh, spin-polarised, 5 steps): 11 s on 16 vCPUs (Intel Xeon).", "r²SCAN+U+rVV10 single point with band energies, 3 runs (18 atoms, 96 k-points, spin-polarised): from 48 s (bands at 51 k-points) to 86 s (bands at 65 k-points) on 16 vCPUs (Intel Xeon), summing to 3.2 min.", "Together these used 82 vCPU-minutes."]}}